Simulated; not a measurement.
{"formula": "ZnIn2S4", "space_group": "Fd-3m", "property": "point defect", "of": {"defect": "F on S's site"}, "method": {"name": "HSE06 supercell at one k-point, with the atoms held where r²SCAN left them after a search in PBEsol, and corrected for its size", "program": "VASP 6.6.1, with our DFT code for the band gap and the permittivities, and pydefect 0.10.1 for the correction"}, "notes": ["Charges from +1 to −1 were calculated, in a supercell of 56 atoms whose images lie 10.6 Å apart. There, at one mean-value k-point, away from Γ, VASP relaxed twelve defect structures with PBEsol, and then, with r²SCAN, the best at each charge that the defect held. A relaxation stops, often at its first step in the second functional, once it is predicted to gain under 4 meV more in the first or 8 meV in the second, and that gain is counted. One that runs out of steps may have up to 50 meV left. The size correction (after Kumagai and Oba) uses a static permittivity of 13.0.", "Only the nearest neighbours are listed, so longer bonds may be left out.", "A shallow level's depth isn't the hybrid's own, since the model takes its mass and permittivity from the study in r²SCAN.", "The remaining notes are on the crystal's structure and ground state.", "The gap in r²SCAN is typically 20 to 30% too narrow, by our tests."], "values": {"host_band_gap_eV": 2.36, "stable_charges": [1, 0], "transition_levels": [{"charges": "+1/0", "above_valence_band_eV": 2.35, "below_conduction_band_eV": 0.01, "kind": "shallow donor"}]}, "structure": {"origin_choice": 2, "cell": {"a": 10.641}, "sites": [["Zn", "8a", 0.125, 0.125, 0.125], ["In", "16d", 0.5, 0.5, 0.5], ["S", "32e", 0.254, 0.254, 0.254]], "relaxed_in": "r²SCAN", "starting_structure": "a calculated one from the Materials Project"}, "ground_state": {"method": "r²SCAN", "program": "our DFT code", "energy_above_hull_meV_per_atom": 0, "magnetic_order": "none"}, "notes_on_the_results": {"notes": ["VASP then ran HSE06 on two of the defect's structures and on the perfect cell, with the atoms held. Those are the states that were stable in r²SCAN or might become so, and the hybrid hasn't tested any other charge. The valence-band top is the perfect cell's highest level, moved by r²SCAN's step from its k-point to the true top, and the gap of 2.4 eV is HSE06's by our DFT code.", "As the Fermi level rises through the gap, the defect's charge goes from +1 to 0. (+1/0) is shallow: no deeper state of its electron was found, and a hydrogen-like model with a calculated band mass of 0.16 free-electron masses binds it by roughly 0.013 eV. No negative state was found to be stable in the gap.", "Counting from the valence-band top, the study from r²SCAN's energies, in the same gap, has (+1/0) shallow, about 0.013 eV from the conduction-band bottom by a hydrogen-like model.", "At a charge of +1, it has 3 In at 2.33 Å, where S had 1 Zn at 2.38 Å and 3 In at 2.62 Å (of which 1 Zn is now 3.85 Å away), and lies 0.7 Å off the site, and one Zn atom has moved 0.8 Å away from the defect's site."], "on_the_method": {"known_error": "Twenty donors' levels were 0.13 eV from measured ones on average, but the eight deeper than 0.1 eV were 0.3 off and the worst 1.2."}}, "run_times": {"this_property": ["Our DFT code, r²SCAN single point (14 atoms, 3×3×3 k-mesh): 7 s on 4 vCPUs (Intel Xeon).", "Our DFT code, HSE06 single point with band energies (14 atoms, 3×3×3 k-mesh, bands at 1 k-point): 37 s on 16 vCPUs (Intel Xeon).", "Our DFT code, r²SCAN single point with band energies (14 atoms, 4×4×4 k-mesh, bands at 4 k-points): 8 s on 4 vCPUs (Intel Xeon).", "Our DFT code, r²SCAN DFPT Γ-point phonons, permittivity and Born charges with their ground state (14 atoms, 4×4×4 k-mesh, further k-points of its own for the field's response): 37 s on 16 vCPUs (AMD EPYC).", "pydefect, finite-size charge corrections, 12 runs: 2 to 3 s each on 4 vCPUs, summing to 32 s.", "Its runs, timed or not, include those on the perfect crystal, and the semilocal search for the defect's structures."]}}